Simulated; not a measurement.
{"formula": "Ni3P", "space_group": "I-4", "property": "the elastic constants, and the bulk, shear and Young's moduli", "method": {"name": "small strains, starting from the crystal as relaxed in OFR2", "program": "VASP 6.6.1", "run_in": "OFR2", "as_run": ["VASP strained the relaxed crystal, in OFR2."], "in_general": "The cell is strained slightly along each independent direction, its atoms are relaxed, and the elastic constants are read from the stresses, in the ground state's own method and magnetic order. The moduli are Hill's means for a dense polycrystal at 0 K. They say how a perfect crystal gives at first, and nothing of when it yields or breaks. Our DFT code, VASP or ABINIT gives the forces and stresses, and our own scripts fit the constants to them. Outside our DFT code they also relax the atoms, and they correct VASP's stress for its cutoff."}, "notes": ["VASP strained the relaxed crystal, in OFR2."], "structure": {"cell": {"a": 8.861, "c": 4.326}, "sites": [["Ni", "8g", 0.0325, 0.1346, 0.2256], ["Ni", "8g", 0.0766, 0.6116, 0.0096], ["Ni", "8g", 0.1678, 0.7205, 0.4953], ["P", "8g", 0.0484, 0.2149, 0.7303]], "relaxed_in": "OFR2", "starting_structure": "a measured one from the Crystallography Open Database"}, "values": {"bulk_modulus_in_GPa": null, "shear_modulus_in_GPa": null, "Young's_modulus_in_GPa": null}, "notes_on_the_results": {"notes": ["Stiffness: no result. A strained cell's calculation didn't finish."]}, "run_times": {"this_calculation": ["The learned potential PET-OMat, finite-difference Hessian to precondition DFT's relaxation, 3 runs (16 atoms): 11 to 13 s each on 4 vCPUs (AMD EPYC), summing to 36 s.", "VASP, OFR2 relaxation in a fixed cell for the elastic constants, 2 runs (16 atoms, 13×13×13 k-mesh, 3 steps): 3.2 to 4.0 h each on 32 vCPUs.", "VASP, OFR2 relaxation in a fixed cell for the elastic constants, unfinished (16 atoms, 13×13×13 k-mesh): 5.0 h on 32 vCPUs (Intel Xeon).", "Together these used 392 vCPU-hours."]}}